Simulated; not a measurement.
{"material": "amorphous Ga₀.₇Al₀.₃O₀.₉₁N₀.₃₉ on 4H-SiC", "family": "amorphous insulators on GaN and silicon carbide", "design": {"channel": "4H-SiC", "host": "Ga", "guest": "Al", "share": 0.3, "nitrogen": 0.3}, "what": "band alignment of amorphous Ga₀.₇Al₀.₃O₀.₉₁N₀.₃₉ on 4H-SiC(0001)", "method": "The line-up is the mean of 10 stacks in r²SCAN, and the insulator's edges are the median of 6 vibrating cells in dielectric-dependent PBE0. All were quenched with the learned potential PET-MAD. The channel's edges are HSE06's, with spin–orbit coupling. The code is our DFT code, but for the channel's lattice and spin–orbit shift and the permittivity, which are VASP's. The interfaces are abrupt, with no interlayer. A stack has a gap if r²SCAN gives it over 0.3 eV at its one k-point. The others are averaged in, and the barriers are unsound if they are the majority. The optical permittivity is from r²SCAN in VASP.", "check_against_measurements": {"summary": "Barriers for holes were compared with 18 photoemission values from three groups, mostly of simple oxides on GaN. A change of insulator within one group's values was 0.63 eV off, against 1.03 eV for predicting no change, but among the metal oxides alone it was hardly better than predicting no change. Barriers for electrons failed the same check (1.6 eV off, no better than no change), and oxynitrides, the interface's own dipole and the other properties are unchecked.", "properties": {"barrier for holes": {"bar": "missed, with an error in a change of 0.63 eV, where 0.5 was allowed and predicting no change gives 1.03", "least_change_taken_as_resolved": "0.65 eV"}}, "failed": {"barrier for electrons": "an error in a change of 1.63 eV, against a bar of 0.50 and 1.60 for predicting no change"}}, "known_limit": "Against 12 measured cases on GaN and SiC, ten of this method's conduction edges were within about 0.8 eV, as often high as low. MgO's was about 3 eV too low, and that of an oxide of Al and Ti 1.5 eV too high. So a change in the barrier for electrons between insulators was no better than predicting none.", "caveats": ["By our own rule, a cell is partly crystallised if its cations' strongest Bragg peak is over half a perfect crystal's. Glassy ones have 0.15 to 0.4 of it, and some lie between.", "The hybrid's gaps of these glasses can miss those of real films by about 2 eV either way. Silica's is 9.9 eV against a measured 8.9 (Afanas'ev and Stesmans, 2000), and MgO's barriers on GaN are 2.3 eV for holes and 0.1 for electrons, against a measured 1.2 and 2.8 (Supardan and colleagues, 2019)."], "percent_of_stacks_with_a_gap": 90.0, "channel_gap_ev": 3.137, "values": {"electron_barrier_ev": -0.737, "hole_barrier_ev": 1.63, "insulator_gap_ev": 4.031, "density_g_cm3": 4.354, "optical_permittivity": 3.666}, "standard_errors_of_sampling": {"electron_barrier_ev": 0.09, "hole_barrier_ev": 0.1, "insulator_gap_ev": 0.041, "density_g_cm3": 0.089, "optical_permittivity": 0.069}, "partly_crystallised_but_counted_with_the_rest": {"stacks": "1 of 10", "cells_of_the_glass": "0 of 6"}, "definitions": "The barrier for holes is the channel's valence edge less the insulator's, and that for electrons is the insulator's conduction edge less the channel's. By our own rule, the glass's valence edge passes over one filled level for every 20 anions, which in oxides usually puts it 0.2 to 0.7 eV under the highest, and with nitrogen can put it further. Its conduction edge passes over up to as many empty levels that are spread over fewer than ten atoms.", "run_times": ["r²SCAN and HSE06 on the channel's crystal in our DFT code (8 atoms): 8 s on 16 vCPUs (Intel Xeon).", "melt, quench and vibrations of the glass with PET-MAD, 6 runs (129 atoms): 3,050 to 4,004 s each on 4 vCPUs (AMD EPYC).", "r²SCAN relaxation of the glass in our DFT code, 6 runs (129 atoms): 147 to 541 s each on 16 vCPUs (AMD EPYC, Intel Xeon).", "levels of the glass in our DFT code, once with HSE06 and twice with dielectric-dependent PBE0, 6 runs (129 atoms): 323 to 1,130 s each on 16 vCPUs (AMD EPYC, Intel Xeon).", "melt and quench of the insulator on the channel with PET-MAD, 10 runs (303 atoms): 1,289 to 2,778 s each on 16 vCPUs (AMD EPYC).", "r²SCAN relaxation of the stack in our DFT code, 10 runs (399 atoms): 209 to 586 s each on 16 vCPUs (Intel Xeon)."]}